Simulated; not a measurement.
{"material": "Hf0.5Zr0.5O2 with La on 6.25% of the cation sites and compensating vacancies on 1.56% of the O sites, as a (111) film at -3% biaxial strain", "wanted": "its permittivity, stiffness and piezoelectric constants", "series": ["Hf0.5Zr0.5O2 with 2 X on cation sites and 1 anion vacancy, in a cell of 32 formula units, as a (111) film at -3% strain: the element X changes", "Hf0.5Zr0.5O2 with 2 La on cation sites and 1 anion vacancy, in a cell of 32 formula units, as a (111) film: the strain changes", "Fluorite oxides with 2 La on cation sites and 1 anion vacancy, in a cell of 32 formula units, as a (111) film at -3% strain: the host changes"], "method": "Plane-wave PAW DFT in our DFT code, at 0 K, in a neutral periodic cell of 32 formula units, Hf15Zr15La2O63, with a smooth cutoff centred at 570 eV (510 in HSE06). Structures were searched with the learned potential PET-MAD, and relaxed on the forces of r²SCAN+rVV10. The cations are in one fixed quasi-random arrangement. Vacancies and guest anions are on the lowest sites that a search of each stress-free phase found. The search for the tetragonal phase leans against forms in which Hf and Zr lose their eighth bond, so such a form can lie lower. The film is a bulk cell with no surfaces, whose plane is held at this strain from the same composition's stress-free polar phase (positive is tensile). It can stretch and shear out of that plane. The other phases are clamped to that plane, each in the lowest of the orientations that fit it best. One that wasn't found may last in an orientation that fits less well. Values in r²SCAN, PBEsol and LDA are each relaxed again in that functional, on its own lattice. Gaps are between the last filled and the first empty level on four k-points that include Γ, after a search for lower electronic states, and HSE06's are on the r²SCAN+rVV10 structures. Optical permittivities and Born charges are by perturbation theory, on k-points that our DFT code refines. The ions' harmonic response, the stiffness and the Berry phases are by finite differences on the k-point (¼, ¼, ¼).", "definitions": "Permittivities are relative and at fixed strain, stiffnesses are at fixed field, and piezoelectric constants are the proper ones. All are those of one domain, with no part from moving walls, hopping defects or a change of phase. Axes 1, 2 and 3 are x, y and z, which lie along or near each cell's a, b and c. In the polar phase a is the long axis, and c points along the polarisation as counted from the fluorite structure. The tetragonal phase has a cell like the fluorite's, and its fourfold axis is that of its largest shift, which is usually a. d33f is along the normal of the film, with the plane across it clamped. A mean is a third of the trace. Stiffnesses are the slopes of the stress in the strained state, and C13 is that of σ3. The effective polar frequency is that at which one vibration with all the Born charges' strength would give the ions' part of the permittivity. The shifts are means along axis 3, for a field or a strain along it, and linearity is tested only there. Coordinations are Hoppe's effective ones.", "known_errors": ["Mean errors of r²SCAN+rVV10 against measurements at room temperature, with marks that were set beforehand: monoclinic and polar fluorites' static permittivity, 17% on 4 values (mark 25%); bulk yttria-stabilised zirconia's static permittivity, 21% on 4 values (mark 20%) and 44% on 1 change with doping, which misses; doped tetragonal and cubic films' static permittivity, 41% on 6 values (mark 25%), which misses; yttria-stabilised zirconia's optical permittivity, 9% on 1 value (mark 10%).", "For HfO2 and its alloys alone, the sizes were off by these amounts: static permittivity −31 to +145% (8 values).", "For ZrO2 and its alloys alone, the sizes were off by these amounts: static permittivity −11 to +27% (6 values); optical permittivity +9% (1 value).", "Laboratories differ by up to about half on these permittivities. Stiffnesses, piezoelectric constants, strained films and uncompensated vacancies weren't checked against measurements.", "Against denser k-meshes, in one or two doped cells, the semilocal permittivities, stiffnesses and e33 moved by 0.2% at most, and the shears' e by under 2%, but the one k-point splits tetragonal HfO2's two equal principal values by up to 6%.", "In 16 polar cells VASP, along our DFT code's patterns of shifts, differed on average by 2.9% in the ions' part of ε33, 3.7% in e33 and 0.6% in C33.", "In 3 doped hafnias, the standard deviation between two or three quasi-random arrangements was 0 to 2% in the monoclinic phase's mean static permittivity, 1 to 5% in the polar one's, 18 to 39% in the tetragonal one's and 7 to 43% in e33.", "In 5 doped zirconias, the standard deviation between two or three quasi-random arrangements was 0 to 1% in the monoclinic phase's mean static permittivity, 1 to 10% in the polar one's, 2 to 7% in the tetragonal one's and 3 to 32% in e33."], "doubts": ["Some of these results are doubtful; see the notes after them."], "phases": {"polar orthorhombic (Pca2₁)": {"mean_static_permittivity": {"r²SCAN+rVV10": 24.3, "r²SCAN": 25.1, "PBEsol": 26.7, "LDA": 26.7}, "static_permittivity_normal_to_the_film": {"r²SCAN+rVV10": 26.3, "r²SCAN": 27.4, "PBEsol": 28.6, "LDA": 27.9}, "static_permittivity_11_22_33": {"r²SCAN+rVV10": [20.3, 23.7, 28.8], "r²SCAN": [20.4, 24.8, 30.0], "PBEsol": [21.5, 26.2, 32.6], "LDA": [20.8, 25.0, 34.4]}, "mean_optical_permittivity": {"r²SCAN+rVV10": 4.86, "r²SCAN": 4.83, "PBEsol": 5.28, "LDA": 5.29}, "e33_C_per_m2": {"r²SCAN+rVV10": -2.25, "r²SCAN": -1.79, "PBEsol": -2.06, "LDA": -2.76}, "e31_C_per_m2": {"r²SCAN+rVV10": -0.9, "r²SCAN": -1.01, "PBEsol": -0.55, "LDA": -0.09}, "e32_C_per_m2": {"r²SCAN+rVV10": -2.11, "r²SCAN": -1.95, "PBEsol": -1.98, "LDA": -2.29}, "e15_C_per_m2": {"r²SCAN+rVV10": -0.02, "r²SCAN": 0.0, "PBEsol": 0.12, "LDA": 0.16}, "e24_C_per_m2": {"r²SCAN+rVV10": 0.79, "r²SCAN": 0.83, "PBEsol": 0.91, "LDA": 0.98}, "d33f_pm_per_V": {"r²SCAN+rVV10": -8.5, "r²SCAN": -8.74, "PBEsol": -8.34, "LDA": -9.33}, "C11_C22_C33_GPa": {"r²SCAN+rVV10": [405, 378, 380], "r²SCAN": [384, 386, 394], "PBEsol": [383, 375, 378], "LDA": [415, 388, 386]}, "C23_C13_C12_GPa": {"r²SCAN+rVV10": [131, 142, 170], "r²SCAN": [137, 135, 160], "PBEsol": [136, 143, 167], "LDA": [140, 166, 187]}, "C44_C55_C66_GPa": {"r²SCAN+rVV10": [84, 78, 113], "r²SCAN": [80, 70, 105], "PBEsol": [74, 68, 102], "LDA": [75, 75, 109]}, "gap_eV": {"r²SCAN+rVV10": 4.13, "r²SCAN": 4.22, "PBEsol": 3.71, "LDA": 3.67, "HSE06": 5.24}, "lattice_constants_A": {"r²SCAN+rVV10": [5.213, 5.027, 5.085], "r²SCAN": [5.23, 5.043, 5.104], "PBEsol": [5.204, 5.027, 5.085], "LDA": [5.155, 4.989, 5.044]}, "what_explains_them_in_r²SCAN+rVV10": {"angles_deg": [87.3, 87.6, 87.8], "volume_per_cation_site_A3": 33.23, "density_g_per_cm3": 8.326, "by_element": {"La": {"coordination": 7.0, "bond_A": 2.392, "bader_charge_e": 2.14, "mean_born_charge_e": 4.33, "shift_against_O_pm_per_MV_per_cm": 0.93, "shift_against_O_pm_per_percent_of_strain": -2.04}, "Hf": {"coordination": 6.6, "bond_A": 2.111, "bader_charge_e": 2.72, "mean_born_charge_e": 5.23, "shift_against_O_pm_per_MV_per_cm": 1.03, "shift_against_O_pm_per_percent_of_strain": -1.39}, "Zr": {"coordination": 6.5, "bond_A": 2.118, "bader_charge_e": 2.67, "mean_born_charge_e": 5.29, "shift_against_O_pm_per_MV_per_cm": 1.06, "shift_against_O_pm_per_percent_of_strain": -1.62}, "O": {"coordination": 3.3, "bond_A": 2.119, "bader_charge_e": -1.35, "mean_born_charge_e": -2.64}}, "mean_stress_in_the_plane_GPa": -11.7, "anions'_mean_polar_shift_A": 0.273, "vacancies'_and_guest_anions'_sites": [{"what": "anion vacancy", "bonded_sites": ["Hf", "La", "Zr"], "nearest_dopant_A": 2.0}], "effective_polar_frequency_per_cm": 297, "ions'_part_of_the_permittivity_33": {"linear": 24.0, "between fields of ±1 MV/cm": 24.1}, "with_the_ions_clamped": {"e33_C_per_m2": 0.61, "C33_GPa": 464}, "ions'_part_of_e33_C_per_m2": {"linear": -2.86, "between strains of ±0.5%": -2.87}}}, "tetragonal (P4₂/nmc)": {"orientation": "It has its fourfold axis at about 55° to the film's normal.", "mean_static_permittivity": {"r²SCAN+rVV10": 131.6, "r²SCAN": 33.2, "PBEsol": 25.4, "LDA": 84.3}, "static_permittivity_normal_to_the_film": {"r²SCAN+rVV10": 231.4, "r²SCAN": 36.7, "PBEsol": 24.7, "LDA": 159.4}, "static_permittivity's_principal_values": {"r²SCAN+rVV10": [18.6, 35.9, 340.4], "r²SCAN": [16.7, 32.6, 50.3], "PBEsol": [18.8, 27.9, 29.3], "LDA": [18.2, 27.7, 207.1]}, "mean_optical_permittivity": {"r²SCAN+rVV10": 4.72, "r²SCAN": 4.66, "PBEsol": 5.11, "LDA": 5.14}, "gap_eV": {"r²SCAN+rVV10": 4.37, "r²SCAN": 4.53, "PBEsol": 3.71, "LDA": 3.82, "HSE06": 5.51}, "lattice_constants_A": {"r²SCAN+rVV10": [5.327, 5.142, 5.134], "r²SCAN": [5.392, 5.159, 5.155], "PBEsol": [5.297, 5.154, 5.146], "LDA": [5.234, 5.107, 5.092]}, "share_of_Hf_and_Zr_with_eight_bonds_of_those_that_vacancies_allow": {"r²SCAN+rVV10": 0.23, "r²SCAN": 0.15, "PBEsol": 0.04, "LDA": 0.19}, "what_explains_them_in_r²SCAN+rVV10": {"angles_deg": [85.5, 85.9, 85.4], "volume_per_cation_site_A3": 34.86, "density_g_per_cm3": 7.937, "by_element": {"La": {"coordination": 7.1, "bond_A": 2.43, "bader_charge_e": 2.16, "mean_born_charge_e": 4.27, "shift_against_O_pm_per_MV_per_cm": 2.59}, "Hf": {"coordination": 6.1, "bond_A": 2.114, "bader_charge_e": 2.72, "mean_born_charge_e": 5.09, "shift_against_O_pm_per_MV_per_cm": 7.73}, "Zr": {"coordination": 6.2, "bond_A": 2.13, "bader_charge_e": 2.68, "mean_born_charge_e": 5.2, "shift_against_O_pm_per_MV_per_cm": 5.65}, "O": {"coordination": 3.1, "bond_A": 2.131, "bader_charge_e": -1.35, "mean_born_charge_e": -2.59}}, "mean_stress_in_the_plane_GPa": 0.7, "anions'_mean_tetragonal_shift_along_a_b_c_A": [0.33, 0.02, 0.03], "vacancies'_and_guest_anions'_sites": [{"what": "anion vacancy", "bonded_sites": ["Hf", "La", "Zr"], "nearest_dopant_A": 2.0}], "effective_polar_frequency_per_cm": 111, "ions'_part_of_the_permittivity_33": {"linear": 156.9, "between fields of ±1 MV/cm": 133.6}}}, "monoclinic (P2₁/c)": {"orientation": "It has its long axis (when stress-free) at about 55° to the film's normal, its twofold axis at about 55° to the film's normal and the normal within its acute angle.", "mean_static_permittivity": {"r²SCAN+rVV10": 20.2, "PBEsol": 21.0, "LDA": 20.1}, "static_permittivity_normal_to_the_film": {"r²SCAN+rVV10": 21.0, "PBEsol": 22.2, "LDA": 21.1}, "static_permittivity's_principal_values": {"r²SCAN+rVV10": [16.1, 20.6, 24.0], "PBEsol": [16.3, 21.3, 25.4], "LDA": [16.1, 20.3, 23.7]}, "mean_optical_permittivity": {"r²SCAN+rVV10": 4.8, "PBEsol": 5.18, "LDA": 5.22}, "gap_eV": {"r²SCAN+rVV10": 4.1, "PBEsol": 3.63, "LDA": 3.58, "HSE06": 5.16}, "lattice_constants_A": {"r²SCAN+rVV10": [5.119, 5.236, 5.146], "PBEsol": [5.1, 5.264, 5.153], "LDA": [5.068, 5.18, 5.101]}, "no_value": {"r²SCAN": "It relaxed to a structure nearer to the tetragonal phase. It ended 0.34 Å rms from the pure tetragonal phase, with 2 atoms over 0.7 Å from its sites, and 35% of the way to the monoclinic phase."}, "what_explains_them_in_r²SCAN+rVV10": {"angles_deg": [84.5, 88.0, 86.5], "volume_per_cation_site_A3": 34.24, "density_g_per_cm3": 8.08, "by_element": {"La": {"coordination": 5.8, "bond_A": 2.351, "bader_charge_e": 2.13, "mean_born_charge_e": 4.33, "shift_against_O_pm_per_MV_per_cm": 0.8}, "Hf": {"coordination": 6.5, "bond_A": 2.114, "bader_charge_e": 2.71, "mean_born_charge_e": 5.19, "shift_against_O_pm_per_MV_per_cm": 0.62}, "Zr": {"coordination": 6.5, "bond_A": 2.125, "bader_charge_e": 2.67, "mean_born_charge_e": 5.25, "shift_against_O_pm_per_MV_per_cm": 0.64}, "O": {"coordination": 3.3, "bond_A": 2.124, "bader_charge_e": -1.35, "mean_born_charge_e": -2.62}}, "mean_stress_in_the_plane_GPa": -6.4, "vacancies'_and_guest_anions'_sites": [{"what": "anion vacancy", "bonded_sites": ["Hf", "La", "Zr"], "nearest_dopant_A": 2.1}], "effective_polar_frequency_per_cm": 329, "ions'_part_of_the_permittivity_33": {"linear": 17.6, "between fields of ±1 MV/cm": 17.6}}}}, "changes": {"from": "Hf0.5Zr0.5O2 with La on 6.25% of the cation sites and compensating vacancies on 1.56% of the O sites, as a (111) film at 0% biaxial strain", "the polar phase's static permittivity normal to the film": {"r²SCAN+rVV10": 2.3, "r²SCAN": 2.5, "PBEsol": 3.3, "LDA": 4.1, "methods_agree_on_the_sign": "yes"}, "the polar phase's e33, in C/m²": {"r²SCAN+rVV10": -0.77, "r²SCAN": -0.46, "PBEsol": -0.66, "LDA": -1.16, "methods_agree_on_the_sign": "yes"}, "the polar phase's d33 with its plane clamped, in pm/V": {"r²SCAN+rVV10": -4.95, "r²SCAN": -4.85, "PBEsol": -5.12, "LDA": -6.63, "methods_agree_on_the_sign": "yes"}, "the tetragonal phase's static permittivity normal to the film, with its fourfold axis at about 55° to the film's normal": {"r²SCAN+rVV10": 192.8, "r²SCAN": -4.4, "PBEsol": -15.4, "LDA": 123.2, "methods_agree_on_the_sign": "no", "note": "In at least one method the other case's tetragonal cell is far from its pure phase."}}, "r²SCAN+rVV10_structure_of_the_polar_phase": {"cell_A": [[10.421, 0.221, 0.257], [0.175, 10.049, 0.257], [0.175, 0.221, 10.167]], "fractional_positions": {"La": "0.9971 0.0047 0.9924; 0.7462 0.5069 0.7546", "Hf": "0.9842 0.9902 0.5001; 0.0208 0.7565 0.2507; 0.9825 0.4894 0.4953; 0.0074 0.2555 0.7461; 0.7348 0.7604 0.4933; 0.7325 0.2574 0.5013; 0.5058 0.7691 0.7405; 0.5166 0.7588 0.2515; 0.4938 0.4927 0.0086; 0.4851 0.4893 0.5025; 0.5117 0.2541 0.7544; 0.2666 0.9880 0.2454; 0.2403 0.7546 0.9990; 0.2335 0.7577 0.4962; 0.2377 0.2644 0.0031", "Zr": "0.0209 0.7518 0.7486; 0.9912 0.4911 0.0009; 0.0200 0.2601 0.2568; 0.7629 0.9807 0.7458; 0.7668 0.9915 0.2565; 0.7416 0.7676 0.0215; 0.7658 0.4902 0.2484; 0.7320 0.2557 0.0054; 0.4911 0.9969 0.9952; 0.4849 0.9974 0.4962; 0.5162 0.2573 0.2551; 0.2591 0.9882 0.7485; 0.2499 0.4783 0.7391; 0.2682 0.4899 0.2508; 0.2325 0.2534 0.4965", "O": "0.8632 0.8379 0.8704; 0.8837 0.8433 0.6224; 0.8742 0.8529 0.3774; 0.8775 0.8430 0.1353; 0.9477 0.5818 0.8163; 0.8242 0.5935 0.5509; 0.9385 0.5832 0.3069; 0.8123 0.5811 0.0503; 0.8712 0.3340 0.8799; 0.8779 0.3493 0.6199; 0.8668 0.3554 0.3776; 0.8866 0.3559 0.1288; 0.9238 0.0806 0.7823; 0.8082 0.0786 0.5582; 0.9347 0.0880 0.3185; 0.8081 0.0909 0.0831; 0.6196 0.8601 0.8736; 0.6305 0.8883 0.6242; 0.6155 0.8911 0.3746; 0.6321 0.9014 0.1288; 0.5771 0.6502 0.5787; 0.6905 0.6651 0.3169; 0.5763 0.6543 0.0836; 0.6053 0.3667 0.8864; 0.6222 0.3818 0.6244; 0.6199 0.3958 0.3758; 0.6343 0.3929 0.1291; 0.6671 0.1321 0.8380; 0.5636 0.1533 0.5766; 0.6802 0.1583 0.3302; 0.5607 0.1567 0.0803; 0.3694 0.8532 0.8706; 0.3784 0.8527 0.6164; 0.3670 0.8533 0.3705; 0.3919 0.8538 0.1192; 0.5146 0.5960 0.8334; 0.3273 0.5941 0.5791; 0.4358 0.5899 0.3244; 0.3280 0.5908 0.0729; 0.3653 0.3709 0.8715; 0.3776 0.3481 0.6243; 0.3711 0.3569 0.3780; 0.3836 0.3497 0.1252; 0.4216 0.0886 0.8171; 0.3147 0.0874 0.5715; 0.4303 0.0882 0.3195; 0.3192 0.0875 0.0665; 0.1271 0.8729 0.8626; 0.1327 0.8908 0.6183; 0.1170 0.8927 0.3722; 0.1478 0.8810 0.1300; 0.2054 0.6459 0.8265; 0.0755 0.6474 0.5727; 0.1858 0.6564 0.3257; 0.0680 0.6608 0.0671; 0.1141 0.3820 0.8732; 0.1260 0.3863 0.6220; 0.1199 0.3936 0.3731; 0.1407 0.4043 0.1238; 0.1678 0.1460 0.8338; 0.0632 0.1570 0.5637; 0.1889 0.1565 0.3239; 0.0813 0.1751 0.0883"}}, "notes_on_the_results": {"doubts": ["In every method the tetragonal cell has distorted with the cell's own period, and only 4 to 23% of the Hf and Zr that could have eight bonds keep them. That can halve its permittivity.", "The methods disagree widely on the tetragonal phase's mean static permittivity: from 25.4 to 131.6."]}, "run_times": ["one phase's search with PET-MAD, and its r²SCAN+rVV10 relaxations in our DFT code, 6 runs (95 atoms): 694 to 3,458 s each on 4 vCPUs (AMD EPYC).", "one phase's r²SCAN+rVV10 relaxations in our DFT code as a clamped film, with starts and steps from PET-MAD, 3 runs (95 atoms): 291 to 339 s each on 8 vCPUs (AMD EPYC, AMD EPYC 9755, Intel Xeon).", "r²SCAN+rVV10 relaxations and responses to fields and strains, for 3 phases, in our DFT code (95 atoms): 6,160 s on 16 vCPUs (Intel Xeon 6975P-C).", "the phases relaxed again in r²SCAN, in our DFT code, with steps from PET-MAD (95 atoms): 391 s on 8 vCPUs (AMD EPYC).", "r²SCAN relaxations and responses to fields and strains, for 2 phases, in our DFT code (95 atoms): 1,260 s on 16 vCPUs (AMD EPYC).", "the phases relaxed again in PBEsol, in our DFT code, with steps from PET-MAD (95 atoms): 348 s on 8 vCPUs (Intel Xeon).", "PBEsol relaxations and responses to fields and strains, for 3 phases, in our DFT code (95 atoms): 2,300 s on 16 vCPUs (Intel Xeon Platinum 8488C).", "the phases relaxed again in LDA, in our DFT code, with steps from PET-MAD (95 atoms): 429 s on 8 vCPUs (Intel Xeon).", "LDA relaxations and responses to fields and strains, for 3 phases, in our DFT code (95 atoms): 1,158 s on 16 vCPUs (AMD EPYC).", "HSE06 single points in our DFT code, with a search for lower electronic states (95 atoms): 2,664 s on 16 vCPUs (Intel Xeon)."]}